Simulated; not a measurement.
{"formula": "Sr3GaN3", "space_group": "P6_3/m", "property": "vacancy", "of": {"defect": "N vacancy", "charge": 0}, "method": {"name": "r²SCAN supercell, relaxed in a fixed cell", "program": "dft", "known_error": "In 25 pure metals the vacancy's energy was 0.3 eV from the measured one on average and up to 1.1 eV off, and five vacancies other than O's in compounds with a gap were 0.2 to 1.1 eV too low; no alloy or metallic compound was checked, and of magnetic compounds only two oxides, whose O vacancies were 0.3 and 0.9 eV too high."}, "notes": ["It is in a supercell of 84 atoms that repeats every 10.8 Å.", "In the compound the chemical potential of N is at most its element's, and wherever it is lower, the vacancy costs less by as much.", "This functional tends to spread electrons that may really be localised, with a distortion and a deep level, and no starting structure was made to localise a single one.", "Only the neutral defect was calculated, though in a crystal with a gap a charged one may cost less."], "structure": {"cell": {"a": 7.57, "c": 5.408}, "sites": [["Sr", "6h", 0.358, 0.0719, 0.25], ["Ga", "2c", "1/3", "2/3", 0.25], ["N", "6h", 0.0956, 0.693, 0.25]], "relaxed_in": "r²SCAN", "starting_structure": "a measured one from the Crystallography Open Database"}, "values": {"formation_energy_with_its_atom_put_in_its_element_eV": 1.3, "the_same_with_no_atom_moved_eV": 1.74, "element_as": "N₂ molecules", "change_of_net_moment_muB": null}, "ground_state": {"method": "r²SCAN", "program": "dft", "energy_above_hull_meV_per_atom": 0, "magnetic_order": "none"}, "notes_on_the_results": {"notes": ["Relaxing moves the nearest atom, Ga, by 0.02 Å inwards.", "It has no moment in this cell, where both spins share an odd number of electrons equally, though a lone vacancy would have at least one unpaired. A state with 0.5 μB lies 0.05 eV lower in this cell. It was set aside, since it lies higher once each has its estimated correction for band filling. That estimate is rough for such a vacancy, so its moment is unsure. The crystal's gap in r²SCAN is 0.89 eV, and the vacancy leaves 2.0 electrons in it, about 0.3 eV above the valence band, and 1.0 electrons in the conduction band or near it. Electrons or holes crowd the band of so small a cell, and an estimate of that, 0.51 eV, has been taken off the energy. Even so, the vacancy's energy can lie 0.5 eV from a lone one's.", "A learned potential (PET-OMat) gave DFT its first guess, and found no other low minimum by pushing the atoms around this vacancy.", "The remaining notes are on the crystal's structure and ground state.", "At its size, the gap in r²SCAN is typically 20 to 40% too narrow, by our tests, and can be under half the real one."]}, "run_times": {"this_property": ["The learned potential PET-OMat, relaxations of a supercell with a vacancy (83 atoms, 1 defect position): 54 s on 16 vCPUs (AMD EPYC).", "r²SCAN relaxation in a fixed cell, 3 runs (12 k-points): from 53 s (84 atoms, 4 steps) to 3.2 min (83 atoms, spin-polarised, 5 steps) on 16 vCPUs (AMD EPYC), summing to 5.4 min.", "r²SCAN single point, 4 runs (83 atoms): from 48 s (12 k-points) to 2.7 min (12 k-points, spin-polarised) on 16 vCPUs (AMD EPYC), summing to 7.7 min.", "r²SCAN single point, 2 runs (14 atoms): 10 s (72 k-points) and 14 s (216 k-points) on 4 vCPUs (AMD EPYC).", "Together these used 3.8 vCPU-hours.", "Its runs, timed or not, include those on the perfect crystal, but not any shared ones behind its element's energy."]}}